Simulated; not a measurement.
{"formula": "WBr3Cl", "space_group": "P-1", "property": "band gap", "method": {"name": "HSE06, without phonons or spin–orbit coupling", "program": "dft", "known_error": "In our one test on a magnet of a 4d or 5d metal HSE06's gap was about 2 eV wider than the measured one, and in 44 magnetic insulators of 3d metals it missed by 0.7 eV on average."}, "notes": ["Whether the gap is direct is judged in the zone of the magnetic cell, which is twice as large as the crystal's primitive cell and folds its bands.", "Spin–orbit coupling, which is left out, may change this gap.", "An atomic sphere holds only a third to three quarters of a 4d or 5d ion's spin.", "The remaining notes are on the crystal's structure and ground state.", "The magnetic orders were compared without spin–orbit coupling, which is strong on W, and can change which is lowest.", "r²SCAN+U+rVV10 can choose the wrong magnetic order, or give one to a crystal that really has none.", "With a U, an order of the d orbitals can distort a crystal far more than it really does."], "caution": "The crystal's structure or ground state is in some doubt; see the notes after the results.", "structure": {"cell": {"a": 7, "b": 7.121, "c": 7.302, "alpha": 103.99, "beta": 106.43, "gamma": 116.48}, "sites": [["W", "2i", 0.2493, 0.249, 0.0001], ["Br", "2i", 0.0347, 0.775, 0.3112], ["Br", "2i", 0.4619, 0.7233, 0.6895], ["Br", "2i", 0.4668, 0.7008, 0.1728], ["Cl", "2i", 0.0275, 0.8171, 0.8437]], "relaxed_in": "r²SCAN+U+rVV10 (U = 3 eV on W)", "starting_structure": "a calculated one, made by putting other elements into a structure from the Materials Project or the Crystallography Open Database and relaxing it with the learned potential PET-OMat"}, "values": {"band_gap_eV": 0.96, "gap_type": "indirect", "least_direct_gap_eV": 1.02, "band_gap_with_spin_orbit_eV": null, "sizes_of_the_largest_moments_within_atomic_spheres_μB": {"W": 1.26}}, "ground_state": {"method": "r²SCAN+U+rVV10", "program": "dft", "energy_above_hull_meV_per_atom": 35, "band_gap_eV": 0.79, "band_gap_with_spin_orbit_eV": 0.82, "magnetic_order": "antiferromagnetic"}, "notes_on_the_results": {"notes": ["HSE06 with spin–orbit coupling isn't set up here for magnets. The change that the coupling makes in r²SCAN+U+rVV10 would leave a gap of 0.99 eV, but what it does to this partly filled shell there needn't hold in HSE06.", "The remaining notes are on the crystal's structure and ground state.", "The crystal's relaxation began in space group C2/m with 10 atoms in the primitive cell, and didn't keep that symmetry.", "A U works against bonds between atoms of Mo or W, and favours moments in their place. In this crystal, atoms of Mo or W have moments, and their polyhedra share edges or faces. Not all such neighbours really bond. But if these do, their moments, their couplings and the gap may be false, and a form with shorter bonds may be more stable.", "The gap in r²SCAN+U+rVV10 may be too narrow, but a U on Mo or W can also open a gap in a crystal that is really a metal."]}, "run_times": {"this_property": ["HSE06 single point with band energies, 2 runs (20 atoms, 18 k-points, bands at 9 k-points, spin-polarised): 67 to 74 s each on 32 vCPUs (Intel Xeon).", "PBEsol+U single point, 2 runs (20 atoms, 6 k-points, spin-polarised): 10 to 13 s each on 4 vCPUs (Intel Xeon).", "PBEsol+U search for the lowest filling of the orbitals (20 atoms, 6 k-points, spin-polarised, light settings): 93 s on 4 vCPUs (Intel Xeon).", "Together these used 83 vCPU-minutes."]}}